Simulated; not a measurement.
{"formula": "Y3Co2Pt", "space_group": "P4/mmm", "property": "electric field gradients and quadrupole couplings", "method": {"name": "r²SCAN", "program": "dft", "known_error": "These runs use the DFT code's usual PAW data, as the ground state did."}, "notes": ["The gradients are for atoms at rest. Vzz is the tensor's principal value of largest size. A coupling is the size of eQVzz/h, for the isotope's tabulated quadrupole moment Q (Stone, IAEA, INDC(NDS)-0833, 2021). A site's number counts its element's sites in the structure's order.", "Spin–orbit coupling is left out, which can move the gradients at and beside Pt. In our tests it moved some heavy elements' by next to nothing, and Bi's in Bi₂Se₃ by over half.", "We haven't compared a gradient at Pt with measurement, so the known error doesn't cover it.", "The gradients are those of the magnetic state, whose order, uneven filling of the orbitals or slight distortion can give a site a gradient or an asymmetry that the structure's symmetry forbids. Where it makes a site's atoms differ, the largest is given. An NQR line leaves out the hyperfine field of that order, which would split it.", "The remaining notes are on the crystal's structure and ground state.", "r²SCAN puts the magnetic metals Cr, Fe and Co too low in energy beside many of their compounds, so one that has been made can seem unstable, most of all where that element is among its competing phases.", "r²SCAN can give a metal moments that are too large, or that the real one lacks, and can choose the wrong order."], "caution": "Some of these results are doubtful; see the notes after them.", "structure": {"cell": {"a": 3.436, "c": 10.193}, "sites": [["Y", "1a", 0, 0, 0], ["Y", "2g", 0, 0, 0.3289], ["Pt", "1d", 0.5, 0.5, 0.5], ["Co", "2h", 0.5, 0.5, 0.1686]], "relaxed_in": "r²SCAN", "starting_structure": "a guess, made by putting other elements into a known structure and scaling its cell"}, "values": {"sites": {"Y1": {"Vzz_1e21_V_per_m2": 0.13, "asymmetry": 0.0}, "Y2": {"Vzz_1e21_V_per_m2": 1.21, "asymmetry": 0.0}, "Pt": {"Vzz_1e21_V_per_m2": -13.6, "asymmetry": 0.0, "Vzz_axis": "along c"}, "Co": {"Vzz_1e21_V_per_m2": 0.87, "asymmetry": 0.0, "isotope": "59Co", "quadrupole_coupling_size_MHz": 8.88, "highest_NQR_line_MHz": 1.9}}}, "ground_state": {"method": "r²SCAN", "program": "dft", "energy_above_hull_meV_per_atom": 56, "magnetic_order": "ferromagnetic"}, "notes_on_the_results": {"notes": ["By Löwdin's projections in the DFT code, Pt's d orbitals hold 9.06 electrons, and dxy + dx²−y² − (dxz + dyz)/2 − dz² is +0.05, with z along the axis of Vzz. These counts move charge from anions to cations, so they compare only between sites with like neighbours, and to about 0.03 electron. A positive imbalance makes Vzz more positive, but uneven p orbitals, which aren't counted, often outweigh it.", "The gradient at Pt is what is left of large parts that cancel.", "At Y1, Y2 and Co, a coarser mesh of k-points may change the gradient by up to a quarter, or by 0.04 × 10²¹ V/m² where it is small."]}, "run_times": {"this_property": ["r²SCAN single point with electric field gradients (6 atoms, 3,240 k-points, spin-polarised): 2.5 min on 4 vCPUs (Intel Xeon).", "r²SCAN single point with electric field gradients on a coarser k-mesh as a check (6 atoms, 1,568 k-points, spin-polarised): 2.3 min on 4 vCPUs (Intel Xeon).", "r²SCAN single point (6 atoms, 726 k-points, spin-polarised): 70 s on 4 vCPUs (AMD EPYC).", "Together these used 24 vCPU-minutes."]}}